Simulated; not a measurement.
{"formula": "Hg2UF6", "space_group": "P-31m", "property": "plasma frequency and Fermi velocity", "method": {"name": "r²SCAN+rVV10", "program": "The DFT code and BoltzTraP2 26.3.1", "known_error": "In our tests on 28 metals, its plasma frequencies missed the measured ones by 13% in the median and were mostly too high, most of all in the magnets Fe and FeSn, at 1.7 and 2.6 times the measured."}, "notes": ["BoltzTraP2 interpolated the bands from 8993 irreducible k-points. The sums over the Fermi surface are at 300 K, without spin–orbit coupling. The plasma frequency is Drude's, unscreened. All electrons are taken to have one mean free path λ, which isn't calculated. Correlations that make electrons heavier are left out.", "In reality an actinide's 5f bands are much changed by spin–orbit coupling and by correlation, which are left out, so these figures are only a rough guide wherever those bands reach the Fermi level.", "These are the figures of the magnetic order that is given, and can change much with that order.", "The remaining notes are on the crystal's structure and ground state.", "A partly filled 5f shell has several states in r²SCAN, and a calculation can end in one that is up to 0.1 eV per atom above the lowest, with another gap and another ranking of the magnetic orders. In our tests against measurement, r²SCAN bound uranium's fluorides and chlorides too strongly, by 0.06 to 0.24 eV per atom, and most at its highest valences.", "The ground state's moments on uranium are the spins alone, without the orbital moments that spin–orbit coupling brings. The real moments on uranium, and their order, may be quite different, or they may vanish.", "r²SCAN+rVV10 can give a metal moments that are too large, or that the real one lacks, and can choose the wrong order."], "caution": "Some of these results are doubtful; see the notes after them.", "values": {"plasma_frequency_eV": 2.86, "rms_fermi_velocity_1e5_m_per_s": 4.0, "resistivity_times_mean_free_path_1e-16_ohm_m2": 50.1, "lowest_plasma_frequency_eV": 0.19, "highest_plasma_frequency_eV": 3.5, "resistivity_times_mean_free_path_along_best_axis_1e-16_ohm_m2": 33.5, "resistivity_times_mean_free_path_along_worst_axis_1e-16_ohm_m2": null, "spin_polarisation_of_current_percent": -7}, "structure": {"cell": {"a": 4.944, "c": 7.28}, "sites": [["Hg", "2c", "1/3", "2/3", 0], ["U", "1b", 0, 0, 0.5], ["F", "6k", 0.334, 0, 0.3266]], "relaxed_in": "r²SCAN+rVV10", "starting_structure": "a calculated one from the Alexandria database"}, "ground_state": {"method": "r²SCAN+rVV10", "program": "dft", "energy_above_hull_meV_per_atom": 30, "magnetic_order": "ferromagnetic", "kind_of_order_is_decided_in_this_method": false}, "notes_on_the_results": {"notes": ["The plasma frequency is 3.50 eV in the ab plane and 0.19 along c, with a root mean square of 2.86.", "The resistivity times λ is 33.5 × 10⁻¹⁶ Ω m² in the ab plane and 8900 along c, with a harmonic mean of 50.1. A product of over 999 isn't given as a value, since it is only rough, and the k-mesh's noise can make it far too low.", "The mean plasma frequency is 1.95 eV for the majority spin and 2.09 eV for the minority spin, which add in squares. In these sums the two spins have 0.30 and 0.03 states per eV and atom, with root-mean-square velocities of 2.87 and 9.50 × 10⁵ m/s. With one relaxation time, the current's spin polarisation is 7%, in favour of the minority spin.", "A plasma frequency under 0.2 eV may be mostly the k-mesh's noise.", "The remaining notes are on the crystal's structure and ground state.", "The magnetic order is undecided, since the lowest states are too close to rank with confidence.", "r²SCAN puts the filled 5f levels of uranium too high and the empty ones too low, which can close a gap, and then makes its magnetic order unreliable. Such salts are usually insulators, so the real crystal may well have a gap."]}, "run_times": {"this_property": ["r²SCAN+rVV10 single point with band energies, 24 runs (9 atoms, 648 k-points, spin-polarised): from 12 s (bands at 80 k-points) to 63 s (bands at 899 k-points) on 16 vCPUs, summing to 14 min.", "BoltzTraP2, band interpolation and Boltzmann transport, 5 runs (9 atoms, 3 bands): from 6 s (80 irreducible k-points) to 73 s (3,048 irreducible k-points) on 4 vCPUs (AMD EPYC), summing to 1.7 min.", "BoltzTraP2, band interpolation and Boltzmann transport (9 atoms, 3 bands, 8,993 irreducible k-points): 5.6 min on 32 vCPUs (AMD EPYC).", "Together these used 6.7 vCPU-hours."]}}